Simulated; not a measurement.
{"formula": "MnTa4Se8", "space_group": "F-43m", "property": "electric field gradients and quadrupole couplings", "method": {"name": "r²SCAN", "program": "dft", "known_error": "In our tests on 74 crystals, none a known magnet or with a U, 83 quadrupole couplings lay typically 10% from the measured ones, but small ones can be far off, and in four salts with nearly degenerate d orbitals Fe's Mössbauer splittings were mostly 1.6 to 3 times too large."}, "notes": ["The gradients are for atoms at rest. Vzz is the tensor's principal value of largest size. A coupling is the size of eQVzz/h, for the isotope's tabulated quadrupole moment Q (Stone, IAEA, INDC(NDS)-0833, 2021). A site's number counts its element's sites in the structure's order.", "Spin–orbit coupling is left out, which can move the gradients at and beside Ta. In our tests it moved some heavy elements' by next to nothing, and Bi's in Bi₂Se₃ by over half.", "The gradients are those of the magnetic state, whose order, uneven filling of the orbitals or slight distortion can give a site a gradient or an asymmetry that the structure's symmetry forbids. Where it makes a site's atoms differ, the largest is given. An NQR line leaves out the hyperfine field of that order, which would split it.", "The remaining notes are on the crystal's structure and ground state.", "r²SCAN can choose the wrong magnetic order, or give one to a crystal that really has none."], "caution": "The crystal's structure or ground state is in some doubt; see the notes after the results.", "values": {"sites": {"Mn": {"Vzz_1e21_V_per_m2": 0.009, "asymmetry": 0.0, "isotope": "55Mn", "quadrupole_coupling_size_MHz": 0.074, "highest_NQR_line_MHz": 0.022}, "Ta": {"Vzz_1e21_V_per_m2": 2.26, "asymmetry": 0.01, "Vzz_axis": "along ⟨111⟩", "isotope": "181Ta", "quadrupole_coupling_size_MHz": 173, "highest_NQR_line_MHz": 37.1}, "Se1": {"Vzz_1e21_V_per_m2": -2.14, "asymmetry": 0.01}, "Se2": {"Vzz_1e21_V_per_m2": 0.4, "asymmetry": 0.01}}}, "structure": {"cell": {"a": 10.492}, "sites": [["Mn", "4a", 0, 0, 0], ["Ta", "16e", 0.3961, 0.3961, 0.3961], ["Se", "16e", 0.1368, 0.1368, 0.1368], ["Se", "16e", 0.634, 0.634, 0.634]], "relaxed_in": "r²SCAN", "starting_structure": "a calculated one from the Alexandria database"}, "ground_state": {"method": "r²SCAN", "program": "dft", "energy_above_hull_meV_per_atom": 55, "magnetic_order": "antiferromagnetic", "kind_of_order_is_decided_in_this_method": false}, "notes_on_the_results": {"notes": ["Among the atoms of Ta, Vzz lies along 4 different directions.", "By Löwdin's projections, Ta's d orbitals hold 3.85 electrons, and dxy + dx²−y² − (dxz + dyz)/2 − dz² is +0.13, with z along the axis of Vzz. These counts move charge from anions to cations, so they compare only between sites with like neighbours, and to about 0.03 electron. A positive imbalance makes Vzz more positive, but uneven p orbitals, which aren't counted, often outweigh it.", "The remaining notes are on the crystal's structure and ground state.", "The crystal lies 55 meV per atom above another structure of this formula, one built by analogy with a form of MnNb₄Se₈, in space group P6_3/mmc.", "The magnetic order is undecided, since the lowest states are too close to rank with confidence. The spins lie 7.4 Å or more apart and hardly couple, so they would be paramagnetic at all but the lowest temperatures.", "Without a U, the gap in r²SCAN of a compound with moments on an open d shell can be several times too narrow."]}, "run_times": {"this_property": ["r²SCAN single point with electric field gradients (26 atoms, 64 k-points, spin-polarised): 44 s on 16 vCPUs (Intel Xeon).", "r²SCAN single point (26 atoms, 64 k-points, spin-polarised): 51 s on 16 vCPUs (Intel Xeon).", "Together these used 25 vCPU-minutes."]}}